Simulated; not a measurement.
{"formula": "ScHfAu2Ga2", "space_group": "P-6m2", "property": "Mössbauer parameters", "of": {"nucleus": "197Au"}, "method": {"name": "r²SCAN", "program": "dft", "known_error": "Those of linear gold(I) were 11 to 38% too small, and those of square-planar gold(III) up to 1.9 mm/s off, most of all where the measured one is near zero."}, "notes": ["Spin–orbit coupling is left out, which can move the gradients at and beside Hf and Au. In our tests it moved some heavy elements' by next to nothing, and Bi's in Bi₂Se₃ by over half.", "The line was fitted to shifts from −1.47 to +2.45 mm/s, so one outside that range may be further off."], "values": {"sites": {"Au": {"isomer_shift_mm_per_s": null, "quadrupole_splitting_mm_per_s": 2.42, "Vzz_1e21_V_per_m2": 22.8, "asymmetry": 0, "Vzz_axis": "along c"}}}, "structure": {"cell": {"a": 4.371, "c": 6.578}, "sites": [["Sc", "1a", 0, 0, 0], ["Hf", "1b", 0, 0, 0.5], ["Au", "2h", "1/3", "2/3", 0.2296], ["Ga", "2i", "2/3", "1/3", 0.2891]], "relaxed_in": "r²SCAN", "starting_structure": "a calculated one from the Open Quantum Materials Database"}, "ground_state": {"method": "r²SCAN", "program": "dft", "energy_above_hull_meV_per_atom": null, "magnetic_order": "none"}, "notes_on_the_results": {"notes": ["The parameters are for atoms at rest. Velocities are for the γ ray of 77.3 keV. The splitting has the sign of eQVzz, for the ground level's tabulated quadrupole moment Q of +547 mb (Stone, IAEA, INDC(NDS)-0833, 2021).", "At Au the isomer shift comes out as +3.90 mm/s.", "By Löwdin's projections in the DFT code, Au's d orbitals hold 9.53 electrons, and dxy + dx²−y² − (dxz + dyz)/2 − dz² is −0.09, with z along the axis of Vzz. These counts move charge from anions to cations, so they compare only between sites with like neighbours, and to about 0.03 electron. A positive imbalance makes Vzz more positive, but uneven p orbitals, which aren't counted, often outweigh it.", "The isomer shift is against a source in Pt, from the density at the nucleus by a straight line that is fitted to the measured shifts of 12 sites. It misses those by nearly a fifth of their range, so the shift isn't given as a value.", "The remaining notes are on the crystal's structure and ground state.", "We don't give the energy above the hull, which is in doubt."]}, "run_times": {"this_property": ["r²SCAN single point with electric field gradients (6 atoms, 4,693 k-points): 89 s on 4 vCPUs (Intel Xeon).", "r²SCAN single point with electric field gradients on a coarser k-mesh as a check (6 atoms, 2,250 k-points): 24 s on 4 vCPUs (Intel Xeon).", "r²SCAN single point (6 atoms, 968 k-points): 30 s on 4 vCPUs (AMD EPYC).", "Together these used 9.5 vCPU-minutes."]}}